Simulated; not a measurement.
{"material": "ZrO2 with In on 12.5% of the cation sites and Nb on 12.5% of the cation sites, stress-free", "series": ["Fluorite oxides with 4 In on cation sites and 4 Nb on cation sites, in a cell of 32 formula units, stress-free: the host changes", "ZrO2 with 4 X on cation sites and 4 Nb on cation sites, in a cell of 32 formula units, stress-free: the element X changes", "ZrO2 with n In on cation sites and n Nb on cation sites, in a cell of 32 formula units, stress-free: the number n changes"], "method": "Plane-wave PAW DFT in our DFT code, with static nuclei, in a neutral periodic cell of 32 formula units, Zr24In4Nb4O64. Structures were searched with the learned potential PET-MAD, which also proposed the steps, and relaxed on r²SCAN+rVV10's forces at the k-point (¼, ¼, ¼). Values in r²SCAN, PBEsol and LDA are each relaxed again in that functional, on its own lattice, and HSE06's are single points on the r²SCAN+rVV10 structures. Energies, gaps and charges are taken on four k-points that include Γ, after a search for lower electronic states, which also tries spin in the main method, and in the others if the gap is narrow. A gap is between the last filled and the first empty level there, a defect's included. The smooth cutoff is centred at 570 eV, or 510 eV in HSE06. The cell's edges are free and its angles held. The polar phase's long axis is a, its polar and spacer layers alternate along b, and its polar axis is c. Space groups are those of the pure oxides. The starting state was tested for a plateau by relaxing its atoms further, towards 0.001 eV/Å, and then its cell if they moved, and any fall of over 0.5 meV per formula unit was kept. The reversed states and any minimum on a route weren't tested so. The cations are in one fixed quasi-random arrangement. Coordinations are Hoppe's effective ones, with their weighted bond lengths. The dopants' and vacancies' sites aren't searched again in the reversed state, so it can differ in energy. Uniform reversal is a climbing elastic band on which the rows of anions along c are held in step, as is the ions' net shift along a and b. The atoms are otherwise free. A barrier is its top over the starting state. That top wasn't tested for a second unstable direction, so a lower way may lie beside it. The polarisation is half the charge that a reversal moves along c, by Berry phases. Those phases, and the images' and the reversed state's energies, are at (¼, ¼, ¼). The steepest slope is the field along c at which the band's own path would run downhill throughout. Nothing is relaxed in a field, so it only estimates the intrinsic coercive field. Real films switch by nuclei and moving walls, at lower fields. The free path holds no atoms, and its barrier depends on the cell's size. It was searched with PET-MAD, on which its way between the saddles rests. The other methods have only the saddle that is highest in the main one.", "known_errors": ["The checks against measurements give mean differences, for r²SCAN+rVV10 unless another method is named. Our marks were set beforehand. A value's is in brackets, and changes between compositions or stresses have to be within 50% of their size, with 80% going the right way.", "The polarisation by the tetragonal route, against spontaneous ones inferred from Y-doped HfO2 films: 12% off on 3 values (mark 20%). This met our marks.", "That polarisation, against √3 times the remanent one of (111) HfO2 films with Ce, Y or Zr: 2.1 times as large on 5 values (mark 20%); the changes are 46% off; 2 of 2 go the right way. This missed our marks. A remanent value counts only the part of a film that is polar and switches.", "The steepest slope of a uniform reversal's energy against its polarisation, on the route where it's least, against the coercive fields along c of (111) HfO2 films with Ce, Y or Zr: 7.7 times as large on 5 values (mark 50%). This missed our marks. Films switch by nuclei and moving walls.", "Barriers have no measured values. Other dopants weren't checked, nor the effects of vacancies or strain.", "VASP's r²SCAN+rVV10 differs by 4% on 22 barriers (of 74 meV per formula unit on average).", "In undoped crystals, on 24 barriers (of 106 meV per formula unit on average), the differences from the RPA are 5% for r²SCAN+rVV10, 7% for r²SCAN, 5% for PBEsol, 9% for LDA and 12% for HSE06.", "The free path is searched twice, the second time harder, and the lower sound one is kept. ", "Our DFT code warns that the Berry phases' mesh is coarse, but 2×2×4 k-points changed 15 polarisations by 0.3% at most.", "Another quasi-random arrangement of the dopants changed 48 uniform barriers by 11% on average, and 37 meV per formula unit at most."], "starting_state": {"r²SCAN+rVV10": {"a_b_c_A": [5.272, 5.041, 5.079], "volume_per_cation_site_A3": 33.75, "by_element": {"In": {"coordination": 6.5, "bond_A": 2.194, "bader_charge_e": 2.03}, "Zr": {"coordination": 6.7, "bond_A": 2.143, "bader_charge_e": 2.69}, "Nb": {"coordination": 6.3, "bond_A": 2.036, "bader_charge_e": 2.88}, "O": {"coordination": 3.3, "bond_A": 2.129, "bader_charge_e": -1.31}}, "mean_anion_shifts_from_fluorite_A": {"tetragonal_along_a": 0.368, "polar_along_c": 0.282, "antipolar_along_c": 0.284}}, "gap_eV": {"r²SCAN+rVV10": 3.51, "HSE06": 4.61}}, "uniform_reversal": {"by the tetragonal structure": {"motion": "The threefold oxygens go back through their fluorite sites, and the same layers end polar.", "barrier_meV_per_formula_unit": {"r²SCAN+rVV10": 35.9, "r²SCAN": 33.7, "PBEsol": 35.8, "LDA": 35.8, "HSE06": 31.7}, "polarisation_uC_per_cm2": {"r²SCAN+rVV10": 52.9, "r²SCAN": 49.4, "PBEsol": 53.2, "LDA": 56.2}, "steepest_slope_as_a_field_there_and_back_MV_per_cm": {"r²SCAN+rVV10": [7.0, 9.6], "r²SCAN": [5.7, 9.6], "PBEsol": [7.1, 10.2], "LDA": [8.5, 9.9]}, "reversed_state's_energy_meV_per_formula_unit": {"r²SCAN+rVV10": 0.0, "r²SCAN": -0.1, "PBEsol": 0.3, "LDA": 0.2}, "r²SCAN+rVV10": {"tetragonal_minimum": "yes", "anions'_mean_travel_against_the_cations_A": 0.564, "effective_charge_of_an_anion_over_that_travel_e": -1.98, "images": {"charge_switched_uC_per_cm2": [0.0, 7.2, 14.9, 23.0, 31.2, 41.6, 52.8, 65.0, 77.2, 83.4, 90.6, 98.1, 105.9], "energy_meV_per_formula_unit": [0.0, 4.9, 15.9, 25.6, 28.6, 24.3, 19.9, 26.9, 35.9, 32.8, 20.9, 6.4, 0.0], "largest_force_left_eV_per_A": 0.04}}, "top": {"r²SCAN+rVV10": {"a_b_c_A": [5.266, 5.079, 5.084], "volume_per_cation_site_A3": 34.0, "by_element": {"In": {"coordination": 5.9, "bond_A": 2.172, "bader_charge_e": 2.03}, "Zr": {"coordination": 6.3, "bond_A": 2.135, "bader_charge_e": 2.69}, "Nb": {"coordination": 4.9, "bond_A": 1.964, "bader_charge_e": 2.86}, "O": {"coordination": 3.0, "bond_A": 2.111, "bader_charge_e": -1.31}}, "mean_anion_shifts_from_fluorite_A": {"tetragonal_along_a": 0.331, "polar_along_c": -0.123, "antipolar_along_c": -0.098}}, "gap_eV": {"r²SCAN+rVV10": 3.63, "HSE06": 4.71}}}, "with the layers changing roles": {"motion": "The spacer layers turn polar as the polar ones turn into spacers. Halfway is the Pbcn structure, or the tetragonal one where the antipolar shift vanishes.", "barrier_meV_per_formula_unit": {"r²SCAN+rVV10": 37.0, "r²SCAN": 32.9, "PBEsol": 36.6, "LDA": 38.6, "HSE06": 32.7}, "polarisation_uC_per_cm2": {"r²SCAN+rVV10": 53.1, "r²SCAN": 49.7, "PBEsol": 53.5, "LDA": 56.5}, "steepest_slope_as_a_field_there_and_back_MV_per_cm": {"r²SCAN+rVV10": [8.3, 8.7], "r²SCAN": [7.6, 7.7], "PBEsol": [8.4, 8.8], "LDA": [9.6, 9.7]}, "reversed_state's_energy_meV_per_formula_unit": {"r²SCAN+rVV10": 0.9, "r²SCAN": 1.4, "PBEsol": 1.0, "LDA": 0.6}, "antipolar_shift_near_halfway_A": {"r²SCAN+rVV10": 0.02, "r²SCAN": 0.02, "PBEsol": 0.02, "LDA": 0.02}, "r²SCAN+rVV10": {"anions'_mean_travel_against_the_cations_A": 0.568, "effective_charge_of_an_anion_over_that_travel_e": -1.97, "images": {"charge_switched_uC_per_cm2": [0.0, 5.0, 10.8, 17.1, 23.7, 29.8, 33.7, 46.8, 64.5, 74.2, 81.9, 88.2, 94.3, 100.2, 106.3], "energy_meV_per_formula_unit": [0.0, 2.4, 9.9, 20.8, 31.0, 36.2, 36.9, 31.0, 32.8, 36.1, 33.0, 24.8, 13.9, 4.6, 0.9], "largest_force_left_eV_per_A": 0.06}}, "top": {"r²SCAN+rVV10": {"a_b_c_A": [5.275, 5.08, 5.076], "volume_per_cation_site_A3": 34.01, "by_element": {"In": {"coordination": 6.0, "bond_A": 2.178, "bader_charge_e": 2.03}, "Zr": {"coordination": 6.2, "bond_A": 2.132, "bader_charge_e": 2.69}, "Nb": {"coordination": 4.9, "bond_A": 1.967, "bader_charge_e": 2.86}, "O": {"coordination": 3.0, "bond_A": 2.11, "bader_charge_e": -1.31}}, "mean_anion_shifts_from_fluorite_A": {"tetragonal_along_a": 0.33, "polar_along_c": 0.097, "antipolar_along_c": 0.091}}, "gap_eV": {"r²SCAN+rVV10": 3.64, "HSE06": 4.73}}}, "across the cation planes": {"motion": "The threefold oxygens go on through a plane of cations, by the Pbcm structure. That moves charge the opposite way to the other two routes.", "barrier_meV_per_formula_unit": {"r²SCAN+rVV10": 118.9, "r²SCAN": 131.1, "PBEsol": 121.9, "LDA": 118.8, "HSE06": 149.0}, "polarisation_uC_per_cm2": {"r²SCAN+rVV10": 67.3, "r²SCAN": 69.8, "PBEsol": 67.4, "LDA": 66.5}, "steepest_slope_as_a_field_there_and_back_MV_per_cm": {"r²SCAN+rVV10": [14.2, 12.9], "r²SCAN": [15.0, 13.6], "PBEsol": [15.0, 13.4], "LDA": [15.1, 13.5]}, "reversed_state's_energy_meV_per_formula_unit": {"r²SCAN+rVV10": 2.4, "r²SCAN": 2.9, "PBEsol": 2.6, "LDA": 2.1}, "r²SCAN+rVV10": {"anions'_mean_travel_against_the_cations_A": 0.703, "effective_charge_of_an_anion_over_that_travel_e": -2.02, "images": {"charge_switched_uC_per_cm2": [0.0, 8.6, 19.1, 32.6, 48.8, 66.6, 87.0, 102.8, 115.6, 126.1, 134.7], "energy_meV_per_formula_unit": [0.0, 7.1, 30.3, 70.0, 106.6, 118.6, 101.5, 66.5, 32.0, 9.1, 2.4], "largest_force_left_eV_per_A": 0.04}}, "top": {"r²SCAN+rVV10": {"a_b_c_A": [5.274, 4.984, 5.018], "volume_per_cation_site_A3": 32.98, "by_element": {"In": {"coordination": 5.9, "bond_A": 2.163, "bader_charge_e": 2.02}, "Zr": {"coordination": 6.3, "bond_A": 2.135, "bader_charge_e": 2.68}, "Nb": {"coordination": 5.9, "bond_A": 2.011, "bader_charge_e": 2.85}, "O": {"coordination": 3.0, "bond_A": 2.104, "bader_charge_e": -1.31}}, "mean_anion_shifts_from_fluorite_A": {"tetragonal_along_a": 0.367, "polar_along_c": 0.621, "antipolar_along_c": 0.62}}, "gap_eV": {"r²SCAN+rVV10": 3.59, "HSE06": 4.65}}}}, "easiest_uniform_route": {"r²SCAN+rVV10": "by the tetragonal structure or with the layers changing roles (within 2 meV)", "r²SCAN": "with the layers changing roles or by the tetragonal structure (within 2 meV)", "PBEsol": "by the tetragonal structure or with the layers changing roles (within 2 meV)", "LDA": "by the tetragonal structure", "HSE06": "by the tetragonal structure or with the layers changing roles (within 2 meV)"}, "lowest_free_path_found": {"search": "PET-MAD relaxed 14 paths, towards 3 reversed states. The one that was kept, by its r²SCAN+rVV10 top, began as the route with the layers changing roles, taken as a moving front. It has 2 high summits in PET-MAD, of which r²SCAN+rVV10 refined 1.", "barrier_meV_per_formula_unit": {"r²SCAN+rVV10": 26.6, "r²SCAN": 21.9, "PBEsol": 25.6, "LDA": 28.2, "HSE06": 19.2}, "r²SCAN+rVV10": {"barrier_eV_per_cell": 0.85, "barrier_over_the_lowest_uniform_one": 0.74, "rows_of_oxygen_at_the_top": {"under a fifth of the way": 6, "on their way": 9, "over four fifths of the way": 1}}, "top": {"r²SCAN+rVV10": {"a_b_c_A": [5.284, 5.072, 5.089], "volume_per_cation_site_A3": 34.1, "by_element": {"In": {"coordination": 5.8, "bond_A": 2.168, "bader_charge_e": 2.02}, "Zr": {"coordination": 6.3, "bond_A": 2.135, "bader_charge_e": 2.69}, "Nb": {"coordination": 5.2, "bond_A": 1.977, "bader_charge_e": 2.86}, "O": {"coordination": 3.0, "bond_A": 2.112, "bader_charge_e": -1.31}}, "mean_anion_shifts_from_fluorite_A": {"tetragonal_along_a": 0.343, "polar_along_c": 0.119, "antipolar_along_c": 0.128}}, "gap_eV": {"r²SCAN+rVV10": 3.68, "HSE06": 4.77}}}, "changes": {"from": "ZrO2, stress-free", "the barrier to uniform reversal by the tetragonal structure, in meV per formula unit": {"r²SCAN+rVV10": -6.3, "r²SCAN": -7.1, "PBEsol": -5.7, "LDA": -3.2, "HSE06": -9.4, "methods_agree_on_the_sign": "yes"}, "the barrier to uniform reversal with the layers changing roles, in meV per formula unit": "Not compared, as the two cases' bands pass by different structures halfway.", "the barrier to uniform reversal across the cation planes, in meV per formula unit": {"r²SCAN+rVV10": -10.2, "r²SCAN": -11.3, "PBEsol": -12.9, "LDA": -11.9, "HSE06": -14.8, "methods_agree_on_the_sign": "yes"}, "the barrier on the lowest free path found, in meV per formula unit": {"r²SCAN+rVV10": -15.6, "r²SCAN": -18.9, "PBEsol": -16.0, "LDA": -10.1, "HSE06": -21.7, "methods_agree_on_the_sign": "yes", "note": "The two paths lead to different reversed states, by different routes, which the methods can rank differently. The two paths differ in kind, as only one has its rows in step at its top."}, "the polarisation that reverses by the tetragonal structure, in μC/cm²": {"r²SCAN+rVV10": -0.8, "r²SCAN": -2.3, "PBEsol": -1.3, "LDA": -0.2, "methods_agree_on_the_sign": "too close to tell"}, "the polarisation that reverses across the cation planes, in μC/cm²": {"r²SCAN+rVV10": 0.8, "r²SCAN": 2.0, "PBEsol": 1.2, "LDA": 0.4, "methods_agree_on_the_sign": "yes"}}, "r²SCAN+rVV10_structure_at_the_top_by_the_tetragonal_structure": {"cell_A": [[10.532, 0.0, 0.0], [0.0, 10.158, 0.0], [0.0, 0.0, 10.168]], "fractional_positions": {"In": "0.9903 0.0000 0.0284; 0.5097 0.2520 0.2754; 0.4952 0.5014 0.5223; 0.7457 0.7499 0.0245", "Zr": "0.9863 0.0034 0.5265; 0.9990 0.2418 0.2776; 0.0081 0.2431 0.7849; 0.9994 0.4974 0.0289; 0.9981 0.5036 0.5279; 0.0070 0.7529 0.2680; 0.0130 0.7473 0.7778; 0.2601 0.0051 0.2755; 0.2572 0.0047 0.7788; 0.2433 0.2405 0.0326; 0.2411 0.2419 0.5325; 0.2551 0.4967 0.7754; 0.2483 0.7447 0.0266; 0.2398 0.7540 0.5225; 0.4985 0.0075 0.0299; 0.4940 0.0035 0.5247; 0.5078 0.2495 0.7691; 0.4921 0.5024 0.0222; 0.5056 0.7490 0.2768; 0.7526 0.9956 0.2732; 0.7570 0.0048 0.7825; 0.7429 0.2464 0.0292; 0.7446 0.2444 0.5263; 0.7472 0.7498 0.5239", "Nb": "0.2571 0.4990 0.2817; 0.5038 0.7453 0.7765; 0.7568 0.5074 0.2743; 0.7614 0.5067 0.7749", "O": "0.1459 0.1181 0.1585; 0.0989 0.1255 0.4069; 0.1430 0.1159 0.6546; 0.1093 0.1150 0.9043; 0.0841 0.3554 0.1343; 0.1664 0.3719 0.3825; 0.0890 0.3633 0.6371; 0.1621 0.3594 0.8855; 0.1599 0.6097 0.1542; 0.0981 0.6185 0.3970; 0.1544 0.6173 0.6480; 0.1037 0.6144 0.9036; 0.0970 0.8505 0.1196; 0.1566 0.8668 0.3740; 0.0821 0.8572 0.6212; 0.1745 0.8498 0.8662; 0.3942 0.1373 0.1518; 0.3488 0.1267 0.4093; 0.3951 0.1332 0.6538; 0.3564 0.1248 0.9059; 0.3254 0.4046 0.1273; 0.4088 0.4026 0.3645; 0.3394 0.3859 0.6313; 0.4125 0.3849 0.8793; 0.4063 0.6435 0.1364; 0.3396 0.6371 0.3821; 0.4065 0.6456 0.6448; 0.3535 0.6319 0.8889; 0.3429 0.8953 0.1232; 0.4080 0.8848 0.3811; 0.3312 0.8974 0.6228; 0.4205 0.8808 0.8720; 0.6474 0.1106 0.1465; 0.6036 0.1285 0.4081; 0.6454 0.1110 0.6519; 0.6049 0.1310 0.9027; 0.5830 0.3536 0.1104; 0.6750 0.3734 0.3688; 0.5915 0.3508 0.6183; 0.6692 0.3790 0.8710; 0.6547 0.6036 0.1474; 0.6052 0.6231 0.3956; 0.6622 0.6124 0.6540; 0.5953 0.6243 0.8884; 0.5941 0.8662 0.1421; 0.6527 0.8727 0.3947; 0.5788 0.8493 0.6366; 0.6566 0.8698 0.8841; 0.8882 0.1356 0.1512; 0.8496 0.1202 0.4005; 0.8953 0.1427 0.6471; 0.8531 0.1383 0.8973; 0.8335 0.3875 0.1461; 0.9133 0.3748 0.3983; 0.8356 0.3974 0.6428; 0.9116 0.3863 0.8888; 0.9059 0.6204 0.1534; 0.8464 0.6196 0.3953; 0.9038 0.6399 0.6423; 0.8505 0.6272 0.8909; 0.8505 0.8763 0.1445; 0.9042 0.8719 0.3909; 0.8280 0.8981 0.6267; 0.9154 0.8894 0.8697"}}, "run_times": ["tighter r²SCAN+rVV10 relaxations of the phases in our DFT code, 13 runs (96 atoms): 40 to 276 s each on 8 vCPUs (AMD EPYC, Intel Xeon).", "one route's r²SCAN+rVV10 relaxations and elastic bands in our DFT code, with starts and steps from PET-MAD, 3 runs (96 atoms): 1,076 to 3,640 s each on 8 vCPUs (Intel Xeon).", "a search for paths with PET-MAD, and its r²SCAN+rVV10 saddles in our DFT code, 2 runs (96 atoms): 1,012 to 2,517 s each on 16 vCPUs (AMD EPYC, Intel Xeon).", "r²SCAN+rVV10 single points in our DFT code, with a search for lower electronic states and Bader charges (96 atoms): 1,284 s on 16 vCPUs (AMD EPYC 9755).", "the phases, bands and saddle relaxed again in r²SCAN, in our DFT code, with steps from PET-MAD (96 atoms): 1,417 s on 8 vCPUs (AMD EPYC).", "tighter r²SCAN relaxations of the phases in our DFT code (96 atoms): 206 s on 8 vCPUs (AMD EPYC).", "r²SCAN single points in our DFT code, with a search for lower electronic states (96 atoms): 476 s on 16 vCPUs (AMD EPYC 9755).", "the phases, bands and saddle relaxed again in PBEsol, in our DFT code, with steps from PET-MAD (96 atoms): 933 s on 8 vCPUs (AMD EPYC).", "tighter PBEsol relaxations of the phases in our DFT code (96 atoms): 172 s on 8 vCPUs (AMD EPYC).", "PBEsol single points in our DFT code, with a search for lower electronic states (96 atoms): 81 s on 16 vCPUs (Intel Xeon).", "the phases, bands and saddle relaxed again in LDA, in our DFT code, with steps from PET-MAD (96 atoms): 2,091 s on 8 vCPUs (Intel Xeon).", "tighter LDA relaxations of the phases in our DFT code (96 atoms): 155 s on 8 vCPUs (AMD EPYC).", "LDA single points in our DFT code, with a search for lower electronic states (96 atoms): 73 s on 16 vCPUs (AMD EPYC).", "HSE06 single points in our DFT code, with a search for lower electronic states (96 atoms): 3,473 s on 16 vCPUs (AMD EPYC 9755).", "r²SCAN+rVV10 single points in our DFT code, with a search for lower electronic states and Berry phases (96 atoms): 2,307 s on 16 vCPUs (Intel Xeon).", "r²SCAN single points in our DFT code, with a search for lower electronic states and Berry phases (96 atoms): 1,348 s on 16 vCPUs (AMD EPYC).", "PBEsol single points in our DFT code, with a search for lower electronic states and Berry phases (96 atoms): 261 s on 16 vCPUs (Intel Xeon).", "LDA single points in our DFT code, with a search for lower electronic states and Berry phases (96 atoms): 204 s on 16 vCPUs (AMD EPYC).", "r²SCAN+rVV10 single points in our DFT code, with a search for lower electronic states, 2 runs (96 atoms): 117 to 239 s each on 16 vCPUs (Intel Xeon 6975P-C)."]}